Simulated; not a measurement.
{"formula": "Rb3MgCl5", "space_group": "I4/mcm", "property": "orbital make-up of the electronic states", "method": {"name": "r²SCAN+rVV10, with Löwdin's projections of the states", "program": "our DFT code", "known_error": "In our tests on 61 crystals, our DFT code and VASP agreed within 0.05 eV on a centre and 1 point on a share nine times in ten, but another choice of orbitals often changes a share by 10 to 60% of itself, and typically moves a centre by 0.1 eV, or by 0.3 for an early metal's d and 0.7 for a metal's p."}, "notes": ["Our DFT code projects the states on free atoms' orbitals, made orthogonal by Löwdin's method, and our own script averages over energy, so counts and shares are approximate.", "A shell's centre is the mean energy of the middle 80% of its filled states, over all its element's atoms, and its marks are the means around their 10% and 90% points. Its count includes its share of the bonds, so a formally empty shell has one too.", "Energies are from the valence-band top, and states are counted down to −17 eV. A shell may have gaps between its marks, so its centre is a mean and needn't be a level. Weight in a distant band can pull a mark far out, and the centre too.", "The shares of the highest filled and the lowest empty state are means over any states that are degenerate with them. Those within 0.3 eV can differ, since a flatter band nearby can outweigh that state.", "These states are calculated without spin–orbit coupling, which would split Rb 4p.", "The remaining notes are on the crystal's structure and ground state.", "The gap of a halide in r²SCAN+rVV10 is typically 25 to 35% too narrow, by our tests."], "caution": "Some of these results are doubtful; see the notes after them.", "values": {"filled_shells": {"Rb 4p": {"electrons_per_atom": 6.0, "centre_eV": -8.84, "lower_mark_eV": -9.0, "upper_mark_eV": -8.6}, "Cl 3p": {"electrons_per_atom": 5.8, "centre_eV": -1.45, "lower_mark_eV": -2.6, "upper_mark_eV": -0.2}}, "shares_within_0.3_eV_of_the_valence_band_top_percent": {"Cl 3p": 97, "the rest": 3}, "shares_within_0.3_eV_of_the_conduction_band_bottom_percent": {"Cl 3p": 3, "the rest": 97}, "shares_of_the_highest_filled_state_percent": {"Cl 3p": 99, "the rest": 1}, "shares_of_the_lowest_empty_state_percent": {"Cl 3p": 1, "the rest": 99}}, "structure": {"cell": {"a": 8.63, "c": 14.451}, "sites": [["Rb", "4a", 0, 0, 0.25], ["Rb", "8h", 0.1586, 0.6586, 0], ["Mg", "4b", 0, 0.5, 0.25], ["Cl", "4c", 0, 0, 0], ["Cl", "16l", 0.1498, 0.6498, 0.3482]], "relaxed_in": "r²SCAN+rVV10", "starting_structure": "a calculated one from the Alexandria database"}, "ground_state": {"method": "r²SCAN+rVV10", "program": "our DFT code", "energy_above_hull_meV_per_atom": 21, "magnetic_order": "none"}, "notes_on_the_results": {"notes": ["The highest energy at which Rb 4p holds most of the states is −8.55 eV, and the next band begins 5.20 eV above that.", "The rest of the states lies in shells that aren't named, such as most elements' outer s, or in no orbital, as between the atoms. At the conduction-band bottom it is so large that the named shells are a poor description. Most metals' empty p shells aren't projected on, so their neighbours' counts and shares take in part of that weight."]}, "run_times": {"this_property": ["Our DFT code, r²SCAN+rVV10 single point with density of states (18 atoms, 4×4×4 k-mesh, 8×8×8 k-mesh for the density of states): 27 s on 16 vCPUs (Intel Xeon)."]}}